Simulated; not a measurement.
{"formula": "Sr3Rh3Sn", "space_group": "Cmcm", "property": "Bader charges", "method": {"name": "r²SCAN, with Bader's analysis of the density", "program": "our DFT code", "known_error": "In our tests on over 100 crystals, our DFT code's and VASP's mean charges of an element differed by 0.01 e in the median, and by about 0.3 e at most, in perchlorates, where our DFT code's match a calculation with all the electrons."}, "notes": ["Sites are numbered by element in the order of the structure's list, and are given only where an element's atoms differ by 0.05 e or more.", "A Bader charge is not an oxidation state: in a salt it's usually smaller, and in an alloy it also counts how the atoms share the space.", "Our own script averages the atoms' charges, and gives any maximum of the density on a bond between two like atoms of a non-metal or metalloid to those atoms.", "Electrons between the atoms, as in an electride, count as an atom's unless the density has a maximum there.", "The values leave out spin–orbit coupling."], "values": {"mean_charges_e": {"Sr": 1.28, "Rh": -1.21, "Sn": -0.21}, "charges_of_unlike_sites_e": {"Rh1": -1.41, "Rh2": -1.11}, "mean_basin_volumes_Å3": {"Sr": 20.2, "Rh": 28.6, "Sn": 28.6}}, "structure": {"cell": {"a": 4.41, "b": 11.255, "c": 14.097}, "sites": [["Sr", "4c", 0, -0.0003, 0.25], ["Sr", "8f", 0, 0.2826, 0.1091], ["Rh", "4c", 0, 0.6881, 0.25], ["Rh", "8f", 0, 0.4314, 0.5902], ["Sn", "4a", 0, 0, 0]], "relaxed_in": "r²SCAN", "starting_structure": "a calculated one from the Alexandria database"}, "ground_state": {"method": "r²SCAN", "program": "our DFT code", "energy_above_hull_meV_per_atom": 16, "magnetic_order": "none"}, "run_times": {"this_property": ["Our DFT code, r²SCAN single point with Bader charges (14 atoms, 288 k-points): 18 s on 16 vCPUs (AMD EPYC)."]}}